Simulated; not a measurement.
{"formula": "Sr3Zn4Al2", "space_group": "C2/m", "property": "electric field gradients and quadrupole couplings", "method": {"name": "r²SCAN", "program": "dft", "known_error": "In our tests on 74 crystals, 83 quadrupole couplings of various elements lay typically 10% from the measured ones, and within 25% four times in five, though small ones can be far off."}, "notes": ["The gradients are for atoms at rest. Vzz is the tensor's principal value of largest size. A coupling is the size of eQVzz/h, for the isotope's tabulated quadrupole moment Q (Stone, IAEA, INDC(NDS)-0833, 2021). A site's number counts its element's sites in the structure's order."], "caution": "Some of these results are doubtful; see the notes after them.", "values": {"sites": {"Sr1": {"Vzz_1e21_V_per_m2": -3.03, "asymmetry": 0.92, "isotope": "87Sr", "quadrupole_coupling_size_MHz": 22.4, "highest_NQR_line_MHz": 3.46}, "Sr2": {"Vzz_1e21_V_per_m2": 1.39, "asymmetry": 0.47, "isotope": "87Sr", "quadrupole_coupling_size_MHz": 10.3, "highest_NQR_line_MHz": 1.68}, "Zn1": {"Vzz_1e21_V_per_m2": -4.63, "asymmetry": 0.13, "isotope": "67Zn", "quadrupole_coupling_size_MHz": 13.7, "highest_NQR_line_MHz": 4.08}, "Zn2": {"Vzz_1e21_V_per_m2": 5.65, "asymmetry": 0.55, "isotope": "67Zn", "quadrupole_coupling_size_MHz": 16.7, "highest_NQR_line_MHz": 4.75}, "Al": {"Vzz_1e21_V_per_m2": 1.92, "asymmetry": 0.97, "isotope": "27Al", "quadrupole_coupling_size_MHz": 6.8, "highest_NQR_line_MHz": 1.81}}}, "structure": {"cell": {"a": 11.683, "b": 4.548, "c": 8.912, "beta": 108.25}, "sites": [["Sr", "2a", 0, 0, 0], ["Sr", "4i", 0.374, 0, 0.3105], ["Zn", "4i", 0.1071, 0, 0.4244], ["Zn", "4i", 0.2735, 0, 0.9335], ["Al", "4i", 0.3305, 0, 0.6695]], "relaxed_in": "r²SCAN", "starting_structure": "a calculated one, made by putting other elements into a structure from the Materials Project or the Crystallography Open Database and relaxing it with the learned potential PET-OMat"}, "ground_state": {"method": "r²SCAN", "program": "dft", "energy_above_hull_meV_per_atom": 19, "magnetic_order": "none"}, "notes_on_the_results": {"notes": ["By Löwdin's projections, Al's p orbital along the axis of Vzz holds 0.90 electrons, and the two across it 1.01 each on average. These counts move charge from anions to cations, so they compare only between sites with like neighbours, and to about 0.03 electron. In our tests an imbalance of under 0.2 electron followed the gradient poorly.", "At Sr1, Sr2, Zn1 and Zn2, a coarser mesh of k-points may change the gradient by up to a quarter, or by 0.04 × 10²¹ V/m² where it is small.", "Where the asymmetry is near 1, Vzz's sign and axis say little."]}, "run_times": {"this_property": ["r²SCAN single point with electric field gradients, 2 runs (9 atoms): 17 s (945 k-points) and 34 s (1,728 k-points) on 16 vCPUs (AMD EPYC).", "r²SCAN single point (9 atoms, 480 k-points): 14 s on 16 vCPUs (AMD EPYC).", "Together these used 17 vCPU-minutes."]}}